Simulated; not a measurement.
{"subject": "Segregation of Ta to the coincidence interface of Mo(110) with bcc Ta(110)", "series": ["Guests at the coincidence interface of Mo(110) with bcc Ta(110), in which the guest changes", "Ta at the interfaces of Mo (bcc), in which the other material or the faces that meet changes"], "method": "Plane-wave PAW r²SCAN, at a cutoff of 450 eV, with no spin–orbit coupling, zero-point energy or entropy. The periodic cell has 87 sites and one guest for every 0.63 nm² of the interface, 8.2 Å from its images. Its size is fixed, and its second interface, whose atoms are held, is 13.6 Å away across the Mo. The learned potential PET-MAD proposed forms at the interface from 34 starts. r²SCAN relaxed 11 of those forms, mostly the likeliest to be lowest. The perfect crystal, in a cell of 128 sites, was searched likewise. The starts had the guest both on sites and in holes, and an atom that it replaces goes to the perfect crystal. The interface has more symmetry than the whole cell, so some of the forms that were relaxed may be near copies. Only the lowest of any that match is listed. A guest beside a vacancy wasn't tried, and a large one may lie lower there. Nor was it tried on the sites of the Ta or inside that, where it may lie lower. Relaxations ran to 0.015 eV/Å, looser than the program's default, on 6 k-points with a Gaussian smearing of 0.25 eV. Each energy is a single point on 38 k-points, at a smearing of 0.15 eV, with a search for lower electronic states, extrapolated to no smearing. In those the program solves a few k-points and interpolates to the rest, which isn't its default, and the search's trials take a coarser mesh. The other cells' meshes are about as dense. The other methods are such single points on r²SCAN's lowest structures, scaled to their own volume of Mo: PBEsol (300 eV, lengths × 0.9932) and RPBE (300 eV, lengths × 1.008). Neighbours are an element's atoms up to 1.25 times as far as its nearest. A segregation energy is a form's energy less that of the guest's lowest form in the perfect crystal, so a negative one means that the interface binds it. Whether the guest would dissolve or precipitate isn't tested.", "known_errors": "In our tests on 6 cases at interfaces, twice the area moved the lowest segregation energy by 0.04 eV on average (8% of the mean size, and at most 0.11 eV), and the change in the work of separation by 0.07 eV on average (8% of the mean size, and at most 0.18 eV). Harder searches on other potentials found a form over 0.05 eV lower, in the bulk or at the interface, in none of 20 random cases, and on the faces in 4 of 20. None of those tests had a compound wire or SiO2. ", "lab_check": "Too few measurements could be compared to pass or fail our segregation energies at interfaces. Against the only one, a loosely measured enthalpy at Al's interface with Al₂O₃, r²SCAN bound the guest too weakly, by 57% of the measured size.", "clean_interface": {"method": "r²SCAN", "surface_cells_of_wire_and_partner": [9, 8], "angle_between_their_shortest_lattice_vectors_deg": 19.5, "wire_strain_percent": 0, "partner_principal_strains_percent": [1.1, 1.1], "wire_thickness_A": 13.6, "partner_thickness_A": 9.3, "wire_atoms_in_a_full_layer": 9, "wire_atoms_added_at_the_interface": 1, "wires_outer_layers": [{"atoms": 1, "spacing_from_the_partners_first_layer_A": 0.08}, {"atoms": 9, "spacing_from_the_partners_first_layer_A": 2.32}], "pairs_across_the_interface": {"Mo-Ta": {"shortest_A": 2.66, "within_3.89_A": {"pairs_per_nm2": 64.9, "mean_A": 3.0}}}, "work_of_separation_J_m2": 5.29, "parted_face": "The faces keep the interface's own arrangement or number of atoms, so they aren't both perfect.", "work_of_adhesion_against_a_perfect_face_J_m2": 5.01, "work_of_parting_one_layer_within_the_wire_J_m2": 6.02, "found_by": "learned potentials' searches over translations and the number of the wire's atoms, with the lowest forms relaxed in r²SCAN. The orientation and termination were chosen, and the interface was kept sharp."}, "doubts": ["Some of these results are doubtful; see the notes after them."], "in_the_perfect_crystal": [{"form": "in place of Mo", "r²SCAN": {"site_without_the_guest": {"neighbours": "14 Mo at a mean 2.91 Å", "Voronoi_volume_A3": 15.6}, "guest_to_neighbours_A": {"Mo": [2.75, 2.75, 2.75, 2.75, 2.75, 2.75, 2.75, 2.75, 3.15, 3.15, 3.15, 3.15, 3.15, 3.15]}, "guest_Voronoi_volume_A3": 15.9, "largest_move_of_the_host_A": 0.02, "guest_Bader_charge_e": 0.61}}], "at_the_interface": [{"form": "in place of Mo, 3.5 Å from the plane (the tightest site)", "r²SCAN": {"site_without_the_guest": {"neighbours": "14 Mo at a mean 2.90 Å", "Voronoi_volume_A3": 15.5}, "guest_to_neighbours_A": {"Mo": [2.73, 2.74, 2.75, 2.75, 2.75, 2.75, 2.75, 2.75, 3.14, 3.14, 3.15, 3.15, 3.16, 3.16]}, "guest_Voronoi_volume_A3": 15.9, "largest_move_of_the_host_A": 0.04, "guest_Bader_charge_e": 0.6, "segregation_energy_eV": 0.08}}, {"form": "in place of Mo, 1.0 Å from the plane, towards the Ta (the roomiest site)", "r²SCAN": {"site_without_the_guest": {"neighbours": "4 Mo at a mean 2.96 Å and 7 Ta at a mean 2.81 Å", "Voronoi_volume_A3": 16.6}, "guest_to_neighbours_A": {"Mo": [2.68, 2.84, 3.19, 3.19], "Ta": [2.72, 2.72, 2.72, 2.78, 2.78, 2.91, 3.26]}, "guest_Voronoi_volume_A3": 17.1, "largest_move_of_the_host_A": 0.08, "guest_Bader_charge_e": 0.08, "segregation_energy_eV": 0.81}}], "lowest_form": {"segregation_energy_eV": {"r²SCAN": 0.08, "PBEsol": 0.07, "RPBE": 0.08}, "agreement": "The methods agree on the sign. In r²SCAN, PBEsol and RPBE the guest prefers the bulk. They span 0.01 eV, or 12% of the largest."}, "structure": {"about": "The lowest form at the interface, relaxed in r²SCAN, in Å, from the guest outwards. The interface is normal to z.", "cell": [[8.186, 0.0, 0.0], [-2.729, 7.718, 0.0], [-0.627, 1.257, 22.919]], "atoms": "Ta 0.00 0.00 0.00; Mo 0.93 1.28 2.23; Mo -0.93 -1.29 2.23; Mo 0.92 -2.59 0.00; Mo 0.91 1.30 -2.24; Mo 2.75 0.00 -0.01; Mo -0.92 -1.30 -2.24; Mo -0.92 2.59 0.00; Mo -2.75 0.00 0.00; Mo 1.81 -1.29 2.21; Mo -1.82 1.28 2.22; Mo 1.82 2.57 0.00; Mo 1.82 -1.29 -2.23; Mo -1.83 1.29 -2.23; Mo -1.82 -2.58 0.01; Mo 0.01 3.85 2.21; Mo 3.64 -2.57 0.00; Mo 3.64 1.29 -2.23; Mo 0.00 0.00 -4.46; Mo -0.01 -3.86 -2.23; Mo -3.65 2.57 0.00; Ta 0.03 -0.13 4.52; Mo 4.52 -1.28 2.22; Mo -4.55 1.29 2.21; Mo 2.72 -3.86 -2.23; Ta -0.80 2.51 4.51; Mo 4.54 -1.29 -2.23; Mo 0.90 -2.57 -4.46; Mo -2.73 3.86 2.23; Mo -2.73 0.00 -4.46; Mo -0.91 2.57 -4.46; Mo 2.73 0.00 -4.47; Mo 0.84 -2.68 4.47; Ta -2.77 0.08 4.56; Ta 2.72 -0.02 4.61; Mo -1.82 -2.57 -4.46; Mo 1.82 2.57 -4.46; Ta -1.92 -2.49 4.50; Ta 1.90 2.56 4.56; Ta 3.51 -2.59 4.53; Mo 3.64 -2.57 -4.46; Mo -3.64 2.58 -4.46; Ta -3.58 2.66 4.50; Mo 0.90 1.28 -6.67; Mo -0.91 -1.29 -6.70; Mo 1.81 -1.28 -6.67; Mo -1.81 1.28 -6.68; Mo 5.45 -3.86 -2.23; Mo -5.47 3.86 2.21; Ta 1.16 0.90 6.99; Ta -1.41 -0.22 7.04; Ta 1.36 -1.96 6.96; Mo -0.02 -3.85 -6.67; Mo 3.67 1.26 -6.68; Ta -1.64 2.75 7.06; Ta -1.39 -3.18 7.06; Ta 1.20 3.73 7.05; Mo 2.68 -3.83 -6.68; Mo 4.55 -1.30 -6.67; Ta 4.13 -1.17 7.00; Ta -4.30 1.65 7.00; Mo 0.02 0.03 -8.92; Mo 1.81 2.58 -8.75; Mo 2.79 0.01 -8.89; Mo -0.93 2.64 -8.89; Mo 0.83 -2.53 -8.97; Mo -2.66 -0.06 -8.97; Ta -0.08 -1.13 9.29; Mo 5.45 -3.86 -6.68; Ta -0.15 1.76 9.31; Mo -1.85 -2.61 -8.92; Ta 2.62 -0.17 9.30; Ta -2.86 0.78 9.30; Mo 3.56 -2.59 -8.89; Mo -3.63 2.50 -8.89; Ta -2.81 -2.10 9.31; Ta 2.58 2.72 9.31; Ta 2.64 -3.06 9.29; Ta -2.84 3.68 9.29; Ta -0.85 -1.42 -11.29; Ta -0.93 1.38 -11.32; Ta 1.82 -0.57 -11.32; Ta 1.88 2.43 -11.33; Ta -3.71 0.60 -11.34; Ta 2.01 -3.44 -11.34; Ta -0.77 -4.23 -11.32; Ta 4.66 -2.28 -11.32"}, "notes_on_the_results": {"doubts": ["One added Mo atom has entered the first layer of Ta, so this interface isn't quite sharp, and further mixing wasn't tried."]}, "run_times": ["relaxations with the learned potential PET-MAD, which propose the guest's sites, 2 runs (87 to 128 atoms): 62 to 264 s each on 16 vCPUs (AMD EPYC, Intel Xeon).", "r²SCAN relaxation, 17 runs (87 to 129 atoms): 153 to 1,022 s each on 8 vCPUs (AMD EPYC, Intel Xeon).", "r²SCAN single point, with a search for lower electronic states, in the DFT code (128 atoms): 340 s on 16 vCPUs (AMD EPYC).", "r²SCAN single point, with a search for lower electronic states, in the DFT code (128 atoms): 33 s on one H200.", "PBEsol stresses of the perfect crystal, for its lattice, in the DFT code (1 atoms): 5 s on 16 vCPUs (AMD EPYC).", "PBEsol single point, with a search for lower electronic states, in the DFT code (128 atoms): 24 s on one H200.", "PBEsol single point, with a search for lower electronic states, in the DFT code (128 atoms): 144 s on 16 vCPUs (AMD EPYC).", "RPBE stresses of the perfect crystal, for its lattice, in the DFT code (1 atoms): 4 s on 16 vCPUs (AMD EPYC).", "RPBE single point, with a search for lower electronic states, in the DFT code (128 atoms): 18 s on one H200.", "RPBE single point, with a search for lower electronic states, in the DFT code (128 atoms): 100 s on 16 vCPUs (AMD EPYC).", "r²SCAN single point, with a search for lower electronic states, in the DFT code, 8 runs (87 atoms): 601 to 1,499 s each on 8 vCPUs (AMD EPYC, Intel Xeon).", "PBEsol single point, with a search for lower electronic states, in the DFT code, 2 runs (87 atoms): 631 to 770 s each on 8 vCPUs (AMD EPYC, Intel Xeon).", "RPBE single point, with a search for lower electronic states, in the DFT code, 2 runs (87 atoms): 315 to 533 s each on 8 vCPUs (AMD EPYC, Intel Xeon)."]}